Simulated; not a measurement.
{"material": "HfO2 with La on 3.12% of the cation sites, Sc on 3.12% of the cation sites and compensating vacancies on 1.56% of the O sites, stress-free", "wanted": "its permittivity, stiffness and piezoelectric constants", "series": ["HfO2 with 1 La on cation sites, 1 X on cation sites and 1 anion vacancy, in a cell of 32 formula units, stress-free: the element X changes", "Fluorite oxides with 1 La on cation sites, 1 Sc on cation sites and 1 anion vacancy, in a cell of 32 formula units, stress-free: the host changes", "HfO2 with 1 X on cation sites, 1 Sc on cation sites and 1 anion vacancy, in a cell of 32 formula units, stress-free: the element X changes", "HfO2 with n La on cation sites, n Sc on cation sites and n anion vacancies, in a cell of 32 formula units, stress-free: the number n changes"], "method": "Plane-wave PAW DFT in our DFT code, at 0 K, in a neutral periodic cell of 32 formula units, Hf30LaScO63, with a smooth cutoff centred at 570 eV (510 in HSE06). Structures were searched with the learned potential PET-MAD, and relaxed on the forces of r²SCAN+rVV10. The cations are in one fixed quasi-random arrangement. Vacancies and guest anions are on the lowest sites that a search of each stress-free phase found. The search for the tetragonal phase leans against forms in which Hf and Zr lose their eighth bond, so such a form can lie lower. The cell's edges are relaxed and its angles held, but for the monoclinic one. Values in r²SCAN, PBEsol, LDA and HSE06 are each relaxed again in that functional, on its own lattice. Gaps are between the last filled and the first empty level on four k-points that include Γ, after a search for lower electronic states. Optical permittivities and Born charges are by perturbation theory, on k-points that our DFT code refines. The ions' harmonic response, the stiffness and the Berry phases are by finite differences on the k-point (¼, ¼, ¼), and in HSE06 on those four points.", "definitions": "Permittivities are relative and at fixed strain, stiffnesses are at fixed field, and piezoelectric constants are the proper ones. All are those of one domain, with no part from moving walls, hopping defects or a change of phase. Axes 1, 2 and 3 are x, y and z, which lie along or near each cell's a, b and c. In the polar phase a is the long axis, and c points along the polarisation as counted from the fluorite structure. The tetragonal phase has a cell like the fluorite's, and its fourfold axis is that of its largest shift, which is usually a. d33f is along c, with the plane across it clamped. A mean is a third of the trace. The effective polar frequency is that at which one vibration with all the Born charges' strength would give the ions' part of the permittivity. The shifts are means along axis 3, for a field or a strain along it, and linearity is tested only there. Coordinations are Hoppe's effective ones.", "known_errors": ["Mean errors of r²SCAN+rVV10 against measurements at room temperature, with marks that were set beforehand: monoclinic and polar fluorites' static permittivity, 17% on 4 values (mark 25%); bulk yttria-stabilised zirconia's static permittivity, 21% on 4 values (mark 20%) and 44% on 1 change with doping, which misses; doped tetragonal and cubic films' static permittivity, 41% on 6 values (mark 25%), which misses; yttria-stabilised zirconia's optical permittivity, 9% on 1 value (mark 10%).", "For HfO2 and its alloys alone, the sizes were off by these amounts: static permittivity −31 to +145% (8 values).", "For ZrO2 and its alloys alone, the sizes were off by these amounts: static permittivity −11 to +27% (6 values); optical permittivity +9% (1 value).", "Laboratories differ by up to about half on these permittivities. Stiffnesses, piezoelectric constants, strained films and uncompensated vacancies weren't checked against measurements.", "Against denser k-meshes, in one or two doped cells, the semilocal permittivities, stiffnesses and e33 moved by 0.2% at most, and the shears' e by under 2%, but the one k-point splits tetragonal HfO2's two equal principal values by up to 6%.", "In 16 polar cells VASP, along our DFT code's patterns of shifts, differed on average by 2.9% in the ions' part of ε33, 3.7% in e33 and 0.6% in C33.", "In 3 doped hafnias, the standard deviation between two or three quasi-random arrangements was 0 to 2% in the monoclinic phase's mean static permittivity, 1 to 5% in the polar one's, 18 to 39% in the tetragonal one's and 7 to 43% in e33.", "In 5 doped zirconias, the standard deviation between two or three quasi-random arrangements was 0 to 1% in the monoclinic phase's mean static permittivity, 1 to 10% in the polar one's, 2 to 7% in the tetragonal one's and 3 to 32% in e33."], "doubts": ["Some of these results are doubtful; see the notes after them."], "phases": {"polar orthorhombic (Pca2₁)": {"mean_static_permittivity": {"r²SCAN+rVV10": 21.4, "r²SCAN": 22.1, "PBEsol": 22.8, "LDA": 21.6, "HSE06": 21.4}, "static_permittivity_11_22_33": {"r²SCAN+rVV10": [19.4, 22.4, 22.5], "r²SCAN": [19.9, 23.3, 23.2], "PBEsol": [20.6, 24.3, 23.5], "LDA": [19.6, 23.0, 22.1], "HSE06": [19.2, 22.3, 22.7]}, "mean_optical_permittivity": {"r²SCAN+rVV10": 4.72, "r²SCAN": 4.69, "PBEsol": 5.12, "LDA": 5.15, "HSE06": 4.4}, "e33_C_per_m2": {"r²SCAN+rVV10": -1.43, "r²SCAN": -1.31, "PBEsol": -1.36, "LDA": -1.51, "HSE06": -1.32}, "e31_C_per_m2": {"r²SCAN+rVV10": -1.47, "r²SCAN": -1.73, "PBEsol": -1.44, "LDA": -1.17, "HSE06": -1.77}, "e32_C_per_m2": {"r²SCAN+rVV10": -1.59, "r²SCAN": -1.58, "PBEsol": -1.52, "LDA": -1.49, "HSE06": -1.53}, "e15_C_per_m2": {"r²SCAN+rVV10": -0.23, "r²SCAN": -0.3, "PBEsol": -0.22, "LDA": -0.15, "HSE06": -0.32}, "e24_C_per_m2": {"r²SCAN+rVV10": 0.56, "r²SCAN": 0.54, "PBEsol": 0.6, "LDA": 0.63, "HSE06": 0.46}, "d33_pm_per_V": {"r²SCAN+rVV10": -2.3, "r²SCAN": -1.7, "PBEsol": -2.2, "LDA": -2.7, "HSE06": -1.7}, "d31_pm_per_V": {"r²SCAN+rVV10": -2.1, "r²SCAN": -3.3, "PBEsol": -2.2, "LDA": -1.0, "HSE06": -3.6}, "d32_pm_per_V": {"r²SCAN+rVV10": -2.6, "r²SCAN": -2.4, "PBEsol": -2.6, "LDA": -2.5, "HSE06": -2.1}, "d15_pm_per_V": {"r²SCAN+rVV10": -2.5, "r²SCAN": -3.5, "PBEsol": -2.7, "LDA": -1.6, "HSE06": -3.9}, "d24_pm_per_V": {"r²SCAN+rVV10": 5.9, "r²SCAN": 5.9, "PBEsol": 6.9, "LDA": 6.9, "HSE06": 4.9}, "d33f_pm_per_V": {"r²SCAN+rVV10": -3.72, "r²SCAN": -3.37, "PBEsol": -3.68, "LDA": -3.93, "HSE06": -3.36}, "C11_C22_C33_GPa": {"r²SCAN+rVV10": [390, 386, 386], "r²SCAN": [368, 386, 389], "PBEsol": [372, 370, 370], "LDA": [407, 388, 383], "HSE06": [360, 393, 394]}, "C23_C13_C12_GPa": {"r²SCAN+rVV10": [124, 116, 148], "r²SCAN": [124, 107, 138], "PBEsol": [122, 114, 144], "LDA": [130, 130, 162], "HSE06": [124, 103, 135]}, "C44_C55_C66_GPa": {"r²SCAN+rVV10": [94, 91, 127], "r²SCAN": [92, 85, 122], "PBEsol": [87, 84, 119], "LDA": [92, 93, 128], "HSE06": [94, 83, 121]}, "Hill_bulk_and_shear_moduli_GPa": {"r²SCAN+rVV10": [215, 112], "r²SCAN": [209, 109], "PBEsol": [208, 105], "LDA": [224, 112], "HSE06": [208, 110]}, "gap_eV": {"r²SCAN+rVV10": 3.96, "r²SCAN": 4.0, "PBEsol": 3.48, "LDA": 3.46, "HSE06": 5.07}, "lattice_constants_A": {"r²SCAN+rVV10": [5.241, 5.024, 5.067], "r²SCAN": [5.256, 5.037, 5.083], "PBEsol": [5.237, 5.024, 5.065], "LDA": [5.191, 4.983, 5.02], "HSE06": [5.255, 5.042, 5.085]}, "what_explains_them_in_r²SCAN+rVV10": {"volume_per_cation_site_A3": 33.35, "density_g_per_cm3": 10.186, "by_element": {"La": {"coordination": 6.3, "bond_A": 2.394, "bader_charge_e": 2.12, "mean_born_charge_e": 4.25, "shift_against_O_pm_per_MV_per_cm": 0.81, "shift_against_O_pm_per_percent_of_strain": -2.23}, "Hf": {"coordination": 6.7, "bond_A": 2.128, "bader_charge_e": 2.73, "mean_born_charge_e": 5.18, "shift_against_O_pm_per_MV_per_cm": 0.73, "shift_against_O_pm_per_percent_of_strain": -1.02}, "Sc": {"coordination": 6.7, "bond_A": 2.166, "bader_charge_e": 2.14, "mean_born_charge_e": 4.01, "shift_against_O_pm_per_MV_per_cm": 0.77, "shift_against_O_pm_per_percent_of_strain": -1.02}, "O": {"coordination": 3.4, "bond_A": 2.131, "bader_charge_e": -1.37, "mean_born_charge_e": -2.6}}, "anions'_mean_polar_shift_A": 0.281, "vacancies'_and_guest_anions'_sites": [{"what": "anion vacancy", "bonded_sites": ["Hf", "Hf", "La"], "nearest_dopant_A": 2.0}], "effective_polar_frequency_per_cm": 304, "ions'_part_of_the_permittivity_33": {"linear": 17.8, "between fields of ±1 MV/cm": 17.9}, "with_the_ions_clamped": {"e33_C_per_m2": 0.58, "C33_GPa": 440}, "ions'_part_of_e33_C_per_m2": {"linear": -2.01, "between strains of ±0.5%": -2.02}}}, "tetragonal (P4₂/nmc)": {"mean_static_permittivity": {"r²SCAN+rVV10": 29.8, "r²SCAN": 31.0, "PBEsol": 32.4, "LDA": 28.5, "HSE06": 30.3}, "static_permittivity's_principal_values": {"r²SCAN+rVV10": [23.2, 31.2, 35.1], "r²SCAN": [24.3, 32.5, 36.3], "PBEsol": [24.9, 33.9, 38.4], "LDA": [23.1, 29.4, 33.0], "HSE06": [23.6, 31.1, 36.3]}, "mean_optical_permittivity": {"r²SCAN+rVV10": 4.73, "r²SCAN": 4.7, "PBEsol": 5.14, "LDA": 5.16, "HSE06": 4.41}, "Hill_bulk_and_shear_moduli_GPa": {"r²SCAN+rVV10": [182, 59]}, "gap_eV": {"r²SCAN+rVV10": 4.75, "r²SCAN": 4.72, "PBEsol": 4.2, "LDA": 4.19, "HSE06": 5.89}, "lattice_constants_A": {"r²SCAN+rVV10": [5.084, 5.081, 5.157], "r²SCAN": [5.097, 5.093, 5.179], "PBEsol": [5.082, 5.079, 5.151], "LDA": [5.039, 5.037, 5.097], "HSE06": [5.098, 5.093, 5.174]}, "share_of_Hf_and_Zr_with_eight_bonds_of_those_that_vacancies_allow": {"r²SCAN+rVV10": 0.34, "r²SCAN": 0.3, "PBEsol": 0.34, "LDA": 0.34, "HSE06": 0.3}, "what_explains_them_in_r²SCAN+rVV10": {"volume_per_cation_site_A3": 33.3, "density_g_per_cm3": 10.201, "by_element": {"La": {"coordination": 7.9, "bond_A": 2.478, "bader_charge_e": 2.15, "mean_born_charge_e": 4.21, "shift_against_O_pm_per_MV_per_cm": 0.61}, "Hf": {"coordination": 6.6, "bond_A": 2.131, "bader_charge_e": 2.73, "mean_born_charge_e": 5.21, "shift_against_O_pm_per_MV_per_cm": 0.7}, "Sc": {"coordination": 7.6, "bond_A": 2.227, "bader_charge_e": 2.16, "mean_born_charge_e": 4.08, "shift_against_O_pm_per_MV_per_cm": 2.0}, "O": {"coordination": 3.4, "bond_A": 2.139, "bader_charge_e": -1.37, "mean_born_charge_e": -2.61}}, "largest_shear_stress_that_the_held_shape_leaves_GPa": 0.9, "anions'_mean_tetragonal_shift_along_a_b_c_A": [0.06, 0.02, 0.19], "vacancies'_and_guest_anions'_sites": [{"what": "anion vacancy", "bonded_sites": ["Hf", "Hf", "Hf", "La"], "nearest_dopant_A": 2.1}], "effective_polar_frequency_per_cm": 248, "ions'_part_of_the_permittivity_33": {"linear": 18.8, "between fields of ±1 MV/cm": 18.9}}}, "monoclinic (P2₁/c)": {"mean_static_permittivity": {"r²SCAN+rVV10": 17.7, "r²SCAN": 18.1, "PBEsol": 18.7, "LDA": 17.8, "HSE06": 17.5}, "static_permittivity's_principal_values": {"r²SCAN+rVV10": [14.9, 18.6, 19.6], "r²SCAN": [15.3, 19.0, 20.1], "PBEsol": [15.7, 19.5, 20.8], "LDA": [14.9, 18.6, 20.0], "HSE06": [15.0, 18.1, 19.2]}, "mean_optical_permittivity": {"r²SCAN+rVV10": 4.57, "r²SCAN": 4.53, "PBEsol": 4.94, "LDA": 4.97, "HSE06": 4.24}, "Hill_bulk_and_shear_moduli_GPa": {"r²SCAN+rVV10": [180, 98]}, "gap_eV": {"r²SCAN+rVV10": 4.0, "r²SCAN": 4.06, "PBEsol": 3.52, "LDA": 3.46, "HSE06": 5.16}, "lattice_constants_A": {"r²SCAN+rVV10": [5.27, 5.101, 5.197], "r²SCAN": [5.304, 5.126, 5.196], "PBEsol": [5.281, 5.109, 5.19], "LDA": [5.224, 5.06, 5.154], "HSE06": [5.312, 5.14, 5.189]}, "what_explains_them_in_r²SCAN+rVV10": {"angles_deg": [90.0, 90.0, 99.1], "volume_per_cation_site_A3": 34.5, "density_g_per_cm3": 9.847, "by_element": {"La": {"coordination": 5.7, "bond_A": 2.357, "bader_charge_e": 2.12, "mean_born_charge_e": 4.32, "shift_against_O_pm_per_MV_per_cm": 0.68}, "Hf": {"coordination": 6.6, "bond_A": 2.123, "bader_charge_e": 2.72, "mean_born_charge_e": 5.11, "shift_against_O_pm_per_MV_per_cm": 0.52}, "Sc": {"coordination": 6.6, "bond_A": 2.153, "bader_charge_e": 2.13, "mean_born_charge_e": 3.96, "shift_against_O_pm_per_MV_per_cm": 0.59}, "O": {"coordination": 3.4, "bond_A": 2.128, "bader_charge_e": -1.36, "mean_born_charge_e": -2.57}}, "largest_shear_stress_that_the_held_shape_leaves_GPa": 0.4, "vacancies'_and_guest_anions'_sites": [{"what": "anion vacancy", "bonded_sites": ["Hf", "Hf", "La"], "nearest_dopant_A": 2.1}], "effective_polar_frequency_per_cm": 338, "ions'_part_of_the_permittivity_33": {"linear": 13.9, "between fields of ±1 MV/cm": 13.9}}}}, "changes": {"from": "HfO2, stress-free", "the polar phase's mean static permittivity": {"r²SCAN+rVV10": 0.5, "r²SCAN": 0.5, "PBEsol": 0.5, "LDA": 0.5, "HSE06": 0.6, "methods_agree_on_the_sign": "yes"}, "the polar phase's e33, in C/m²": {"r²SCAN+rVV10": -0.03, "r²SCAN": -0.04, "PBEsol": -0.02, "LDA": -0.04, "HSE06": -0.02, "methods_agree_on_the_sign": "yes"}, "the polar phase's d33 with its plane clamped, in pm/V": {"r²SCAN+rVV10": -0.3, "r²SCAN": -0.27, "PBEsol": -0.26, "LDA": -0.29, "HSE06": -0.25, "methods_agree_on_the_sign": "yes"}, "the tetragonal phase's mean static permittivity": {"r²SCAN+rVV10": -49.8, "r²SCAN": -91.1, "PBEsol": -53.0, "LDA": -27.7, "HSE06": -51.0, "methods_agree_on_the_sign": "yes"}, "the monoclinic phase's mean static permittivity": {"r²SCAN+rVV10": 0.4, "r²SCAN": 0.5, "PBEsol": 0.5, "LDA": 0.3, "HSE06": 0.5, "methods_agree_on_the_sign": "yes"}}, "r²SCAN+rVV10_structure_of_the_polar_phase": {"cell_A": [[10.482, 0.0, 0.0], [0.0, 10.047, 0.0], [0.0, 0.0, 10.133]], "fractional_positions": {"La": "0.9975 0.0115 0.0002", "Hf": "0.9822 0.9895 0.5007; 0.0125 0.7555 0.7516; 0.0150 0.7554 0.2497; 0.9811 0.4855 0.9962; 0.9791 0.4947 0.5049; 0.0130 0.2634 0.7441; 0.0105 0.2684 0.2704; 0.7649 0.9895 0.7462; 0.7644 0.9891 0.2495; 0.7362 0.7585 0.9992; 0.7332 0.7581 0.4998; 0.7654 0.4917 0.2495; 0.7290 0.2596 0.9977; 0.7289 0.2583 0.5020; 0.4825 0.9884 0.9997; 0.4817 0.9882 0.5012; 0.5190 0.7563 0.7509; 0.5163 0.7583 0.2505; 0.4896 0.4936 0.9984; 0.4838 0.4902 0.4997; 0.5179 0.2591 0.7479; 0.5161 0.2566 0.2504; 0.2646 0.9862 0.7526; 0.2648 0.9876 0.2550; 0.2352 0.7525 0.9996; 0.2314 0.7578 0.5013; 0.2664 0.4933 0.7463; 0.2667 0.4904 0.2482; 0.2524 0.2642 0.9893; 0.2346 0.2571 0.4985", "Sc": "0.7640 0.4919 0.7487", "O": "0.8652 0.8550 0.8718; 0.8812 0.8523 0.6238; 0.8669 0.8553 0.3764; 0.8777 0.8447 0.1292; 0.9342 0.5857 0.8222; 0.8156 0.5907 0.5662; 0.9331 0.5859 0.3202; 0.8148 0.5834 0.0677; 0.8722 0.3432 0.8789; 0.8795 0.3541 0.6244; 0.8648 0.3549 0.3794; 0.8868 0.3489 0.1291; 0.9289 0.0902 0.7889; 0.8107 0.0842 0.5553; 0.9387 0.0858 0.3039; 0.8038 0.0938 0.0725; 0.6149 0.8970 0.8760; 0.6303 0.8935 0.6242; 0.6150 0.8943 0.3749; 0.6316 0.8947 0.1248; 0.6818 0.6613 0.8208; 0.5641 0.6604 0.5672; 0.6832 0.6596 0.3182; 0.5662 0.6609 0.0708; 0.6151 0.3918 0.8756; 0.6284 0.3937 0.6242; 0.6161 0.3944 0.3744; 0.6342 0.3934 0.1256; 0.6794 0.1575 0.8182; 0.5636 0.1572 0.5702; 0.6819 0.1600 0.3188; 0.5554 0.1607 0.0683; 0.3686 0.8531 0.8765; 0.3801 0.8546 0.6276; 0.3666 0.8518 0.3773; 0.3849 0.8560 0.1260; 0.4328 0.5903 0.8197; 0.3161 0.5889 0.5680; 0.4319 0.5865 0.3157; 0.3150 0.5821 0.0675; 0.3716 0.3584 0.8685; 0.3816 0.3529 0.6216; 0.3653 0.3534 0.3713; 0.3877 0.3559 0.1215; 0.4228 0.0957 0.8265; 0.3132 0.0890 0.5731; 0.4307 0.0885 0.3211; 0.2932 0.0870 0.0718; 0.1246 0.8812 0.8708; 0.1293 0.8969 0.6247; 0.1155 0.8926 0.3768; 0.1414 0.8779 0.1327; 0.1824 0.6550 0.8193; 0.0662 0.6599 0.5722; 0.1843 0.6567 0.3228; 0.0706 0.6450 0.0758; 0.1232 0.3935 0.8756; 0.1328 0.3934 0.6249; 0.1176 0.4005 0.3776; 0.1307 0.3542 0.1230; 0.1671 0.1489 0.8386; 0.0630 0.1649 0.5597; 0.1792 0.1584 0.3183"}}, "notes_on_the_results": {"doubts": ["In every method the tetragonal cell has distorted with the cell's own period, and only 30 to 34% of the Hf and Zr that could have eight bonds keep them. That can halve its permittivity."]}, "run_times": ["one phase's search with PET-MAD, and its r²SCAN+rVV10 relaxations in our DFT code, 6 runs (95 atoms): 724 to 3,224 s each on 8 vCPUs (AMD EPYC).", "r²SCAN+rVV10 relaxations and responses to fields and strains, for 3 phases, in our DFT code (95 atoms): 4,597 s on 16 vCPUs (AMD EPYC).", "the phases relaxed again in r²SCAN, in our DFT code, with steps from PET-MAD (95 atoms): 247 s on 8 vCPUs (AMD EPYC).", "r²SCAN relaxations and responses to fields and strains, for 3 phases, in our DFT code (95 atoms): 2,133 s on 16 vCPUs (Intel Xeon).", "the phases relaxed again in PBEsol, in our DFT code, with steps from PET-MAD (95 atoms): 312 s on 8 vCPUs (AMD EPYC).", "PBEsol relaxations and responses to fields and strains, for 3 phases, in our DFT code (95 atoms): 1,771 s on 16 vCPUs (AMD EPYC).", "the phases relaxed again in LDA, in our DFT code, with steps from PET-MAD (95 atoms): 278 s on 8 vCPUs (AMD EPYC).", "LDA relaxations and responses to fields and strains, for 3 phases, in our DFT code (95 atoms): 954 s on 16 vCPUs (AMD EPYC).", "HSE06 relaxations and responses to fields and strains, for 3 phases, in our DFT code (95 atoms): 470 s on one H200."]}